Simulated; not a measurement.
{"formula": "Ti6Fe5Ir", "space_group": "Cmmm", "property": "electric field gradients and quadrupole couplings", "method": {"name": "r²SCAN", "program": "dft", "known_error": "These runs use the DFT code's usual PAW data, as the ground state did."}, "notes": ["The gradients are for atoms at rest. Vzz is the tensor's principal value of largest size. A coupling is the size of eQVzz/h, for the isotope's tabulated quadrupole moment Q (Stone, IAEA, INDC(NDS)-0833, 2021). A site's number counts its element's sites in the structure's order.", "Spin–orbit coupling is left out, which can move the gradients at and beside Ir. In our tests it moved some heavy elements' by next to nothing, and Bi's in Bi₂Se₃ by over half.", "The gradients are those of the magnetic state, whose order, uneven filling of the orbitals or slight distortion can give a site a gradient or an asymmetry that the structure's symmetry forbids. Where it makes a site's atoms differ, the largest is given. An NQR line leaves out the hyperfine field of that order, which would split it.", "The remaining notes are on the crystal's structure and ground state.", "r²SCAN puts the magnetic metals Cr, Fe and Co too low in energy beside many of their compounds, so one that has been made can seem unstable, most of all where that element is among its competing phases.", "r²SCAN can give a metal moments that are too large, or that the real one lacks, and can choose the wrong order."], "values": {"sites": {"Ti1": {"Vzz_1e21_V_per_m2": 0.58, "asymmetry": 0.67, "isotope": "49Ti", "quadrupole_coupling_size_MHz": 3.46, "highest_NQR_line_MHz": 0.707}, "Ti2": {"Vzz_1e21_V_per_m2": -0.62, "asymmetry": 0.25, "isotope": "49Ti", "quadrupole_coupling_size_MHz": 3.68, "highest_NQR_line_MHz": 0.783}, "Fe1": {"Vzz_1e21_V_per_m2": 1.15, "asymmetry": 0.26}, "Fe2": {"Vzz_1e21_V_per_m2": null}, "Fe3": {"Vzz_1e21_V_per_m2": -0.5, "asymmetry": 0.27}, "Ir": {"Vzz_1e21_V_per_m2": 1.55, "asymmetry": 0.8, "Vzz_axis": "along c", "isotope": "191Ir", "quadrupole_coupling_size_MHz": 30.5, "highest_NQR_line_MHz": 16.8}}}, "structure": {"cell": {"a": 4.239, "b": 12.7, "c": 5.993}, "sites": [["Ti", "4k", 0, 0, 0.2418], ["Ti", "8n", 0, 0.3299, 0.247], ["Fe", "2b", 0.5, 0, 0], ["Fe", "4i", 0, 0.1662, 0], ["Fe", "4j", 0, 0.1665, 0.5], ["Ir", "2c", 0.5, 0, 0.5]], "relaxed_in": "r²SCAN", "starting_structure": "a calculated one from the Alexandria database"}, "ground_state": {"method": "r²SCAN", "program": "dft", "energy_above_hull_meV_per_atom": 4, "magnetic_order": "ferrimagnetic"}, "notes_on_the_results": {"notes": ["In 10²¹ V/m², Vzz comes out as +0.12 (asymmetry 0.43) at Fe2. That isn't given as a value, since it changes much with the k-points.", "By Löwdin's projections in the DFT code, Ir's d orbitals hold 8.00 electrons, and dxy + dx²−y² − (dxz + dyz)/2 − dz² is +0.02, with z along the axis of Vzz. These counts move charge from anions to cations, so they compare only between sites with like neighbours, and to about 0.03 electron. A positive imbalance makes Vzz more positive, but uneven p orbitals, which aren't counted, often outweigh it.", "The gradient at Ir is less sure than the known error says.", "At Ti1, Ti2, Fe1 and Fe3, a coarser mesh of k-points may change the gradient by up to a quarter, or by 0.04 × 10²¹ V/m² where it is small."]}, "run_times": {"this_property": ["r²SCAN single point with electric field gradients (12 atoms, 1,152 k-points, spin-polarised): 2.1 min on 16 vCPUs (Intel Xeon).", "r²SCAN single point with electric field gradients on a coarser k-mesh as a check (12 atoms, 540 k-points, spin-polarised): 2.0 min on 4 vCPUs (Intel Xeon).", "r²SCAN single point (12 atoms, 540 k-points, spin-polarised): 1.8 min on 16 vCPUs (Intel Xeon).", "Together these used 69 vCPU-minutes."]}}